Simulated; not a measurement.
{"formula": "Y2Fe14B", "space_group": "P4_2/mnm", "property": "relaxed structure and ground state", "method": {"name": "PBE+D3", "program": "dft", "in_general": "The crystal is relaxed with density functional theory in a plane-wave PAW code, using PBE+D3, with spin. That is PBE, a GGA functional, with the D3(BJ) correction for dispersion forces. DFT starts from a learned potential's guess (PET-MAD or PET-OMat) where that lies near the starting structure, and from the starting structure too where the guess goes far. A few collinear magnetic orders are tried wherever a moment survives, and the relaxation keeps the starting symmetry unless such an order lowers it. All this is at 0 K, for perfectly ordered crystals, without zero-point energy, spin–orbit coupling or a Hubbard U."}, "values": {"volume_Å3_per_atom": 12.89, "density_g_per_cm3": 7.36, "formation_energy_eV_per_atom": -0.104, "band_gap_eV": 0.0, "magnetic_order": "ferromagnetic", "net_spin_moment_μB_per_formula_unit": 29.6, "largest_atomic_spin_moment_μB": 2.68}, "structure": {"cell": {"a": 8.625, "c": 11.779}, "sites": [["Y", "4f", 0.1428, 0.1428, 0], ["Y", "4g", 0.2672, 0.7328, 0], ["Fe", "4c", 0, 0.5, 0], ["Fe", "4e", 0, 0, 0.3841], ["Fe", "8j", 0.1828, 0.1828, 0.2539], ["Fe", "8j", 0.4028, 0.4028, 0.2997], ["Fe", "16k", 0.0377, 0.6416, 0.1743], ["Fe", "16k", 0.0662, 0.724, 0.3737], ["B", "4f", 0.3751, 0.3751, 0]], "relaxed_in": "PBE+D3", "starting_structure": "a measured one from the Crystallography Open Database", "before_relaxation": {"space_group": "P4_2/mnm", "cell": {"a": 8.758, "c": 12.005}, "sites": [["Y", "4f", 0.143, 0.143, 0], ["Y", "4g", 0.27, 0.73, 0], ["Fe", "4c", 0, 0.5, 0], ["Fe", "4e", 0, 0, 0.385], ["Fe", "8j", 0.182, 0.182, 0.254], ["Fe", "8j", 0.402, 0.402, 0.295], ["Fe", "16k", 0.037, 0.64, 0.176], ["Fe", "16k", 0.067, 0.724, 0.372], ["B", "4f", 0.377, 0.377, 0]]}}, "measured": ["Measured at an unlisted temperature: a = 8.758 Å and c = 12.005 Å (Journal of the Less Common Metals, 1987; COD 1008997). The relaxed volume is 4.8% smaller. In the measured cell, the relaxed fractional coordinates put every atom within 0.06 Å of its measured place."], "notes_on_the_results": {"notes": ["Relaxed Y₂Fe₁₄B: space group P4_2/mnm, 68 atoms in the primitive cell, 12.89 Å³ per atom, 7.36 g/cm³", "Neighbours: Y1 has 1 B at 2.83 Å, 16 Fe at 3.00 to 3.32 Å and 3 Y (1 at 3.48 and 2 at 3.69 Å). Y2 has 16 Fe at 2.96 to 3.15 Å, 2 B at 3.22 Å and 2 Y at 3.69 Å. Fe1 has 8 Fe (4 at 2.41 and 4 at 2.50 Å) and 4 Y (2 at 3.06 and 2 at 3.32 Å). Fe2 has 2 B at 2.05 Å (96° apart), 9 Fe at 2.45 to 2.73 Å and 2 Y at 3.15 Å. Fe3 has 12 Fe at 2.58 to 2.74 Å and 2 Y at 2.96 and 3.03 Å. Fe4 has 9 Fe at 2.33 to 2.74 Å and 3 Y (1 at 3.14 and 2 at 3.16 Å). Fe5 has 10 Fe at 2.33 to 2.61 Å and 2 Y at 2.96 and 3.18 Å [icosahedron]. Fe6 has 1 B at 2.04 Å, 10 Fe at 2.42 to 2.98 Å and 2 Y at 3.00 Å. B has 6 Fe (4 at 2.04 and 2 at 2.05 Å) and 3 Y (1 at 2.83 and 2 at 3.22 Å).", "Formation energy: −0.104 eV per atom, from hcp Y (space group P6_3/mmc), ferromagnetic bcc Fe (space group Im-3m) and α-rhombohedral B (space group R-3m).", "Magnetism: ferromagnetic, with a net moment of 29.60 μB per formula unit (μ₀M = 1.575 T). The moments within atomic spheres, whose radii are about 0.4 of each atom's shortest bond and so grow with it, are Y1 −0.19, Y2 −0.21, Fe1 2.20, Fe2 1.92, Fe3 2.68, Fe4 2.07, Fe5 2.20, Fe6 2.07, B −0.15 μB.", "This is the lowest state found from 29 collinear starts. On the structure relaxed from parallel spins, rougher runs with fewer k-points give the states these energies in meV per Fe, by the share of pairs that are opposed: parallel, 0; none of Fe4–Fe5 at 2.33 Å, half of Fe1–Fe5 at 2.41 Å, none of Fe2–Fe4 at 2.47 Å and all of Fe1–Fe1 at 5.89 Å, +28; none of Fe4–Fe5 at 2.33 Å, half of Fe1–Fe5 at 2.41 Å, none of Fe2–Fe4 at 2.47 Å and none of Fe1–Fe1 at 5.89 Å, +29; all of Fe4–Fe5 at 2.33 Å, none of Fe1–Fe5 at 2.41 Å, all of Fe2–Fe4 at 2.47 Å and none of Fe1–Fe1 at 5.89 Å (1.3 to 2.2 μB on Fe), +72. With each relaxed and with the full k-points, the best other state lies 24 meV per Fe higher. The list leaves out further states, from +67 up.", "Band gap (PBE+D3): none, so it is a metal. The density of states at the Fermi level, averaged over about 0.1 eV, is 0.86 per eV per atom. Its spin polarisation is 2%, in favour of the majority spin."]}, "run_times": {"this_calculation": ["The learned potential PET-OMat, first guess at the structure, which DFT may not use (68 atoms): 11 s on 4 vCPUs (AMD EPYC).", "PBE+D3 single point, 17 runs (68 atoms): from 29 s (36 k-points, light settings) to 3.0 min (96 k-points, spin-polarised) on 16 vCPUs, summing to 23 min.", "PBE+D3 relaxation, 5 runs (68 atoms, 54 k-points): from 74 s (8 steps) to 9.5 min (spin-polarised, 7 steps) on 16 vCPUs, summing to 21 min.", "PBE+D3 single point, with its SCF unconverged, 9 runs (spin-polarised, light settings): from 6.6 min (68 atoms, 36 k-points) to 2.2 h (136 atoms, 18 k-points) on 16 vCPUs, summing to 4.7 h.", "PBE+D3 single point, 12 runs (spin-polarised, light settings): from 2.7 min (68 atoms, 36 k-points) to 2.8 h (136 atoms, 18 k-points) on 32 vCPUs (AMD EPYC), summing to 5.9 h.", "PBE+D3 single point, 3 runs (68 atoms, 36 k-points, spin-polarised, light settings): 4.2 to 26 min each on 16 vCPUs, summing to 52 min.", "PBE+D3 single point with band energies (68 atoms, 96 k-points, bands at 39 k-points, spin-polarised): 2.3 min on 16 vCPUs (AMD EPYC).", "s-dftd3, D3 dispersion energies at several volumes (68 atoms): 1 s on 4 vCPUs (Intel Xeon).", "Together these used 291 vCPU-hours."]}}